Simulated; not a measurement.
{"formula": "NaAg2AsO4", "space_group": "I-42m", "property": "spin–orbit splittings at the band edges", "method": {"name": "r²SCAN with spin–orbit coupling", "program": "dft", "known_error": "In our tests on 11 semiconductors with no atom heavier than tellurium, r²SCAN's split-off energies were typically 5% under the measured ones (in Carrier and Wei, arXiv:cond-mat/0403409), while its gaps are usually too narrow, and its spin splittings have had only one test against measurement (Sakano et al., arXiv:1205.3005)."}, "notes": ["The bands, and so the gap, were made self-consistent with spin–orbit coupling, with no atom moved.", "Coordinates of k are in the reciprocal axes of the conventional cell.", "The remaining notes are on the crystal's structure and ground state.", "r²SCAN puts Cu's and Ag's filled d levels too high, so such a compound's gap is typically 0.8 to 1.5 eV too narrow, and can close."], "caution": "Some of these results are doubtful; see the notes after them.", "values": {"r²SCAN_gap_without_the_coupling_eV": 0.99, "r²SCAN_gap_with_the_coupling_eV": 0.92, "valence_top_at": "near k = (0.56, 0, 0.01)", "conduction_bottom_at": "Γ", "valence_spin_splitting_meV": 140, "conduction_spin_splitting_meV": 0, "conduction_spin_splitting_coefficient_α_eV_Å": 0.06}, "structure": {"cell": {"a": 4.891, "c": 10.055}, "sites": [["Na", "2a", 0, 0, 0], ["Ag", "4d", 0, 0.5, 0.25], ["As", "2b", 0, 0, 0.5], ["O", "8i", 0.2018, 0.2018, 0.404]], "relaxed_in": "r²SCAN", "starting_structure": "a calculated one, made by putting other elements into a structure from the Materials Project or the Crystallography Open Database and relaxing it with the learned potential PET-OMat"}, "ground_state": {"method": "r²SCAN", "program": "dft", "energy_above_hull_meV_per_atom": 32, "magnetic_order": "none"}, "notes_on_the_results": {"notes": ["r²SCAN's gap with the coupling, 0.92 eV, is well under HSE06's with spin–orbit coupling, 2.16, which can make the spin splittings many times too large.", "Without the coupling, neither edge is a threefold level that lies clear of the other bands, so no split-off energy is given.", "Spins at the valence edge: the band's two branches lie 143 meV apart. The edge is a valley away from the k-points at which time reversal makes them meet, so it has no linear coefficient. Of such points the band comes nearest to the edge at the zone-boundary point k = (0.5, 0.5, 0), 48 meV lower, near which its branches part by 2αk, with α of 0.27 eV Å along [1 1 0], 0.06 along [1 −1 0], and next to nothing at right angles to both.", "Spins at the conduction edge: the band's two branches lie within 1 meV of each other. Near Γ they part by 2αk, with a linear coefficient α of 0.06 eV Å across [0 0 1] and next to nothing along it. The spins turn the opposite way to k as k goes round the point, in Dresselhaus's pattern. Their component along any one axis makes up at most 50% of their squared length, with each direction of k weighted by its splitting squared. Rashba's pattern makes up 0% of the spins' squared length, with the same weights."]}, "run_times": {"this_property": ["r²SCAN+SOC single point with band energies (8 atoms, 128 k-points, with a search for the band edges over many further k-points): 12 s on 16 vCPUs (Intel Xeon)."]}}